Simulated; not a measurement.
{"formula": "CuHPO4", "space_group": "R-3", "property": "surface energy and band edges", "of": {"face": "(0 2 -2 1)", "termination": "O (out of CuO), with H at 0.77 Å, 3 O at 1.16 Å, P at 1.38 Å, Cu (out of CuO) at 1.55 Å, O at 1.74 Å, O at 1.91 Å, HPO at 2.02 Å, CuO at 2.24 Å, Cu at 2.38 Å, HPO at 2.61 Å, O at 2.93 Å, 2 O at 3.06 Å, 2 O at 3.37 Å, O at 3.50 Å, HPO at 3.82 Å, Cu at 4.05 Å, CuO at 4.19 Å, HPO at 4.41 Å, O at 4.52 Å, O at 4.69 Å and CuO at 4.84 Å beneath it as cut"}, "method": {"name": "r²SCAN on a slab, with HSE06 for the band edges that are marked so", "program": "dft", "known_error": "Magnets with a gap are untested, and on ten faces of other crystals ionisation energies were on average 0.8 eV too low in r²SCAN and 0.4 eV off in HSE06, and up to 1.7 and 1.1 too low."}, "notes": ["The slab was started in the crystal's magnetic order, and no other was tried at the face.", "The band edges are the crystal's own, and leave out the face's states in the gap.", "The moments are sizes, for each element's outermost atoms, however deep those lie. Each is within a sphere whose radius is about 0.4 of its atom's shortest bond, so a change in that bond at the face changes the value by that alone.", "The cut isn't flat, but goes round some atoms.", "The cut breaks 7.8 Cu–O (1.92 to 2.39 Å) bonds per nm², besides 3.9 H···O (1.80 Å) hydrogen bonds, for the two new faces together.", "The slab's atoms weren't shaken in DFT, so any distortion that orders the orbitals at the face may have been missed. In our tests with a U on six faces whose ions have a choice of orbitals, shaking lowered two surface energies, by 12 and 23%.", "The slab is bare and stoichiometric. A learned potential (PET-OMat) chose its cut and starting positions, from which r²SCAN relaxed it, with its middle held. A reconstruction may have been missed.", "The remaining notes are on the crystal's structure and ground state.", "r²SCAN can choose the wrong magnetic order, or give one to a crystal that really has none."], "caution": "Some of these results are doubtful; see the notes after them.", "values": {"surface_energy_J_per_m2": 0.52, "ionisation_energy_eV": 7.48, "electron_affinity_eV": 5.84, "ionisation_energy_hse06_eV": 8.75, "electron_affinity_hse06_eV": 4.57, "gap_at_face_eV": 1.19, "empty_surface_states_below_conduction_bottom_eV": 0.45, "tensile_surface_stress_averaged_over_directions_N_per_m": 0.1, "outer_atoms_move_out_from_slab_middle_A": {"O": -1.14}, "moment_within_spheres_of_topmost_atoms_μB": {"Cu": 0.61}, "their_moment_within_spheres_in_the_crystal_μB": {"Cu": 0.71}}, "structure": {"cell": {"a": 16.051, "c": 6.656}, "sites": [["Cu", "18f", 0.0111, 0.2625, 0.1769], ["H", "18f", 0.0239, 0.8574, 0.2943], ["P", "18f", 0.0655, 0.4997, 0.2494], ["O", "18f", 0.0091, 0.6057, 0.7205], ["O", "18f", 0.025, 0.5658, 0.3095], ["O", "18f", 0.0464, 0.1788, 0.7263], ["O", "18f", 0.085, 0.234, 0.3632]], "relaxed_in": "r²SCAN", "starting_structure": "a measured one from the Crystallography Open Database", "slab": {"atoms": 252, "thickness_A": 28.8, "surface_cell": {"a": 10.27, "b": 10.27, "gamma": 102.7}}}, "ground_state": {"method": "r²SCAN", "program": "dft", "energy_above_hull_meV_per_atom": 0, "magnetic_order": "antiferromagnetic"}, "notes_on_the_results": {"notes": ["Those differ slightly, which adds to the error of any difference between the runs, and can by itself fail a check.", "Relaxing moves O atoms by up to 2.2 Å, so the values are of a face that has rearranged, and may no longer end as it was cut.", "Another cut of this face, which the learned potential puts about as low or lower, wasn't calculated to the end or failed a check.", "The remaining notes are on the crystal's structure and ground state.", "Without a U, the gap in r²SCAN of a compound with moments on an open d shell can be several times too narrow."]}, "run_times": {"this_property": ["The learned potential PET-OMat, first guess at the structure, which DFT may not use (84 atoms): 11 s on 4 vCPUs (Intel Xeon).", "The learned potential PET-OMat, screening and relaxations of candidate slabs, 6 runs: from 9 s (at most 96 atoms) to 18 min (at most 200 atoms, 4 faces) on 16 vCPUs, summing to 35 min.", "r²SCAN relaxation in a fixed cell, 10 runs (spin-polarised, cell with vacuum): from 2.6 min (168 atoms, 2 k-points, 9 steps) to 17 min (252 atoms, 6 k-points, 9 steps) on 16 vCPUs, summing to 82 min.", "r²SCAN single point, 24 runs (spin-polarised): from 19 s (84 atoms, 12 k-points) to 18 min (252 atoms, 9 k-points, cell with vacuum) on 16 vCPUs, summing to 85 min.", "r²SCAN single point (252 atoms, 30 k-points, spin-polarised, cell with vacuum): 29 min on 32 vCPUs (Intel Xeon).", "r²SCAN single point with band energies, 6 runs (spin-polarised): from 17 s (84 atoms, 2×2×2 k-mesh, bands at 1 k-point) to 17 min (252 atoms, 9 k-points, bands at 14 k-points, cell with vacuum) on 16 vCPUs, summing to 56 min.", "HSE06 single point with band energies (84 atoms, 4 k-points, bands at 2 k-points, spin-polarised): 2.0 min on 32 vCPUs (Intel Xeon).", "HSE06 single point, 4 runs (168 atoms, spin-polarised, cell with vacuum): from 12 min (2 k-points) to 51 min (4 k-points) on 16 vCPUs (Intel Xeon), summing to 1.8 h.", "HSE06 single point (168 atoms, 4 k-points, spin-polarised, cell with vacuum): 17 min on 32 vCPUs (Intel Xeon).", "r²SCAN relaxation in a fixed cell (168 atoms, 4 k-points, spin-polarised, cell with vacuum, 16 steps): 3.2 h on 16 vCPUs (Intel Xeon).", "Together these used 174 vCPU-hours.", "These runs were for 6 cuts of its faces together."]}}